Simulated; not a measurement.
{"formula": "Sr2In3Ge", "space_group": "Cm", "property": "orbital make-up of the electronic states", "method": {"name": "r²SCAN, with Löwdin's projections of the states", "program": "our DFT code", "known_error": "In our tests on 61 crystals, our DFT code and VASP agreed within 0.05 eV on a centre and 1 point on a share nine times in ten, but another choice of orbitals often changes a share by 10 to 60% of itself, and typically moves a centre by 0.1 eV, or by 0.3 for an early metal's d and 0.7 for a metal's p."}, "notes": ["Our DFT code projects the states on free atoms' orbitals, made orthogonal by Löwdin's method, and our own script averages over energy, so counts and shares are approximate.", "A shell's centre is the mean energy of the middle 80% of its filled states, over all its element's atoms, and its marks are the means around their 10% and 90% points. Its count includes its share of the bonds, so a formally empty shell has one too.", "Energies are from the Fermi level, and states are counted down to −17 eV. A shell may have gaps between its marks, so its centre is a mean and needn't be a level. Weight in a distant band can pull a mark far out, and the centre too.", "Densities of states are of both spins, and are converged to about 5%, except beside narrow peaks and in dips. Those at the Fermi level are averaged over about 0.1 eV, so beside a steep edge they take in its tail.", "The rest of the states lies in shells that aren't named, such as most elements' outer s, or in no orbital, as between the atoms. Most metals' empty p shells aren't projected on, so their neighbours' counts and shares take in part of that weight.", "The empty d shell of Sr is projected on for the shares, and not for the counts.", "The d shell of Sr is wide enough to take in part of the neighbours' states, so its weight at the Fermi level can be too high.", "These states are calculated without spin–orbit coupling, which would split In 5p."], "values": {"filled_shells": {"In 5s": {"electrons_per_atom": 1.3, "centre_eV": -5.53, "lower_mark_eV": -8.3, "upper_mark_eV": -2.0}, "In 5p": {"electrons_per_atom": 2.3, "centre_eV": -2.54, "lower_mark_eV": -7.0, "upper_mark_eV": -0.5}, "Ge 4s": {"electrons_per_atom": 1.5, "centre_eV": -8.3, "lower_mark_eV": -9.5, "upper_mark_eV": -3.5}, "Ge 4p": {"electrons_per_atom": 3.2, "centre_eV": -2.49, "lower_mark_eV": -5.6, "upper_mark_eV": -0.7}}, "states_at_the_fermi_level_per_eV_per_atom": 0.37, "mean_states_per_eV_per_atom_in_ranges_from_the_fermi_level": {"−1.5 to 0 eV": 0.43, "−0.3 to 0 eV": 0.36, "0 to 0.3 eV": 0.37, "0 to 1.5 eV": 0.48}, "shares_at_the_fermi_level_percent": {"In 5p": 36, "Sr 4d": 33, "Ge 4p": 13, "In 5s": 8, "Ge 4s": 3, "the rest": 6}, "states_at_the_fermi_level_per_eV_per_atom_of_its_element": {"Sr 4d": 0.37, "In 5s": 0.06, "In 5p": 0.26, "Ge 4s": 0.072, "Ge 4p": 0.28}}, "structure": {"cell": {"a": 11.82, "b": 4.748, "c": 7.8, "beta": 128.42}, "sites": [["Sr", "2a", 0, 0, 0], ["Sr", "2a", 0.1263, 0, 0.6335], ["In", "2a", 0.3965, 0, 0.2245], ["In", "2a", 0.4024, 0, 0.6123], ["In", "2a", 0.7255, 0, 0.3856], ["Ge", "2a", 0.7166, 0, 0.0067]], "relaxed_in": "r²SCAN", "starting_structure": "a calculated one from the Alexandria database"}, "ground_state": {"method": "r²SCAN", "program": "our DFT code", "energy_above_hull_meV_per_atom": 76, "magnetic_order": "none"}, "notes_on_the_results": {"notes": ["Within 1.5 eV of the Fermi level the density of states, per eV and atom and averaged over about 0.1 eV, is highest (0.64) at the upper end of that range. Within 1.5 eV of the Fermi level it is lowest (0.25) at the lower end of that range."]}, "run_times": {"this_property": ["Our DFT code, r²SCAN single point with density of states, 2 runs (6 atoms, 9×9×9 k-mesh, 16×16×16 k-mesh for the density of states): 94 to 96 s each on 16 vCPUs (AMD EPYC).", "Of these, the runs added for the analysis of the shells (methods run: r²SCAN) used 26 vCPU-minutes.", "Of these, the runs added for the analysis of the Fermi level (methods run: r²SCAN) used 25 vCPU-minutes.", "A calculation may also rest on runs that weren't added for it."]}}